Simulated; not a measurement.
{"formula": "Ba2CrH6", "space_group": "Fm-3m", "property": "optical response and colour of a metal", "method": {"name": "r²SCAN", "program": "dft", "known_error": "In our tests on 21 metals, its reflectance near 633 nm missed the measured one by 4 percentage points in the median, but by 19 to 28 in copper, TiN and AuAl₂, and in an earlier test by 38 in VN."}, "notes": ["The spectrum is that of independent particles, without local fields or spin–orbit coupling. The free electrons' damping isn't calculated, but taken as 0.1 eV. The transitions between bands are smeared by 0.1 eV, and their lifetimes, which would smooth peaks and dips, are left out.", "A reflectance is a flat surface's at normal incidence, and the colour is that of its mirror reflection in daylight. They and ε are means over polarisations. The film is free-standing and has that mean ε, and the sunlight is AM1.5G. The sphere is far smaller than the wavelength, and a value for a range is a mean over photon energy. The dip is the lowest clear local minimum from 390 to 750 nm, and its place is only rough.", "These are the figures of the magnetic order that is given, and can change much with that order. The plasma energy and colour can be far off if the moments are false.", "The lowest plasmon is taken as the first energy at which ε₁ rises through zero with an ε₂ under 2, or under 5 if that zero is sharp. The strongest peak of energy loss can lie far higher.", "The remaining notes are on the crystal's structure and ground state.", "r²SCAN can give a metal moments that are too large, or that the real one lacks, and can choose the wrong order.", "r²SCAN puts the magnetic metals Cr, Fe and Co too low in energy beside many of their compounds, so this crystal's energy above the hull may be too high."], "values": {"unscreened_plasma_energy_of_free_electrons_eV": 2.31, "lowest_plasmon_eV": 1.35, "interband_onset_eV": null, "width_of_clear_window_above_plasmon_eV": 0.0, "reflectance_percent": {"450 nm": 7, "550 nm": 7, "633 nm": 3, "650 nm": 3}, "permittivity_at_633_nm": {"ε1": 1.7, "ε2": 0.76}, "dip_in_reflectance": {"wavelength_nm": 650, "reflectance_percent": 3}, "interband_ε2": {"0.5 eV": 5.6, "0.75 eV": 7.8, "1 eV": 4.5, "1.25 eV": 2.1, "1.5 eV": 2.9, "2 eV": 0.69, "3 eV": 0.81, "5 eV": 5.5}, "colour_CIELAB": {"L*": 32, "a*": -11, "b*": -3, "C*": 12}, "sunlight_absorbed_by_an_opaque_piece_percent": 77, "daylight_through_a_10_nm_film_percent": 89, "absorption_of_a_small_sphere_in_water_um2_per_um3": {"400 to 700 nm": 6.7, "700 to 1350 nm": 22}, "mean_interband_ε2_from_800_to_2500_nm": 4.7}, "structure": {"cell": {"a": 8.064}, "sites": [["Ba", "8c", 0.25, 0.25, 0.25], ["Cr", "4a", 0, 0, 0], ["H", "24e", 0.2199, 0, 0]], "relaxed_in": "r²SCAN", "starting_structure": "a calculated one, made by putting other elements into a structure from the Materials Project or the Crystallography Open Database and relaxing it with the learned potential PET-OMat"}, "ground_state": {"method": "r²SCAN", "program": "dft", "energy_above_hull_meV_per_atom": 23, "magnetic_order": "ferromagnetic"}, "notes_on_the_results": {"notes": ["With the transitions between bands, the lowest plasmon lies at 1.35 eV, where the mean ε₁ rises through zero and ε₂, with the free electrons' part, is 1.8.", "Up to 8 eV, the mean ε₂ of the transitions between bands has 5 peaks, of which the lowest in energy and the most prominent are 8.7 at 0.7 eV, 1.5 at 2.5 eV, 5.6 at 5.0 eV and 6.1 at 7.6 eV. It is already over 1 at 0.3 eV, the lowest energy that is looked at, so no onset is given. But it falls under 1 higher up. Counting only energies below 5 eV, it stays there longest from 2.65 eV, and that stretch ends at 4.14 eV. It is over 1 at the plasmon, so no clear window, in which it would stay under 1, opens there.", "Between 0.5 and 5 eV, a small sphere of it in water absorbs with its most prominent peak at 1.19 eV, where its cross-section for each volume is 34 μm² per μm³ and ε is −1.9 + 2.9i. The sphere's plasmon needs ε₁ near −3.5 and a small ε₂."]}, "run_times": {"this_property": ["r²SCAN single point with independent-particle optics (9 atoms, 9×9×9 k-mesh, 78 bands, k·p interpolation between the k-points, spin-polarised): 51 s on 4 vCPUs (Intel Xeon)."]}}